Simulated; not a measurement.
{"formula": "ScInF4", "space_group": "C2/c", "property": "point defect", "of": {"defect": "F vacancy", "site": ["F", "8f", 0.1078, 0.1024, 0.9403]}, "method": {"name": "HSE06 supercell at one k-point, with the atoms held where r²SCAN left them after a search in PBEsol, and corrected for its size", "program": "VASP 6.6.1, with our DFT code for the band gap and the permittivities, and pydefect 0.10.1 for the correction", "known_error": "Seven anion vacancies' levels were 0.5 eV from measured ones on average."}, "notes": ["A charge more negative than −1 would be unusual for this defect, and isn't counted.", "Only the nearest neighbours are listed, so longer bonds may be left out.", "The remaining notes are on the crystal's structure and ground state.", "The gap of a halide in r²SCAN is typically 25 to 35% too narrow, by our tests."], "caution": "Some of these results are doubtful; see the notes after them.", "values": {"host_band_gap_eV": 3.67, "stable_charges": [1, 0, -1], "further_charges_may_be_stable": true, "transition_levels": [{"charges": "+1/0", "above_valence_band_eV": 2.16, "below_conduction_band_eV": 1.52}, {"charges": "0/-1", "above_valence_band_eV": 2.61, "below_conduction_band_eV": 1.07}]}, "structure": {"cell": {"a": 13.426, "b": 5.235, "c": 5.733, "beta": 106.05}, "sites": [["Sc", "4c", 0.25, 0.25, 0], ["In", "4e", 0, 0.2521, 0.25], ["F", "8f", 0.1078, 0.1024, 0.9403], ["F", "8f", 0.2084, 0.4564, 0.6865]], "relaxed_in": "r²SCAN", "starting_structure": "a calculated one from the Alexandria database"}, "ground_state": {"method": "r²SCAN", "program": "our DFT code", "energy_above_hull_meV_per_atom": 16, "magnetic_order": "none"}, "notes_on_the_results": {"notes": ["Charges from +1 to −3 were calculated, in a supercell of 60 atoms whose images lie 10.3 Å apart. There, at one mean-value k-point, away from Γ, VASP relaxed 15 defect structures with PBEsol, and then, with r²SCAN, the best at each charge that the defect held. A relaxation stops, often at its first step in the second functional, once it is predicted to gain under 4 meV more in the first or 8 meV in the second, and that gain is counted. One that runs out of steps may have up to 50 meV left. The size correction (after Kumagai and Oba) uses a static permittivity of 13 to 39 by axis. Of two sites it is on the one that is lowest at a charge of +1, by 0.78 eV in PBEsol. Its other charges were started only there, and on another site its levels may differ.", "VASP then ran HSE06 on five of the defect's structures and on the perfect cell, with the atoms held. Those are the states that were stable in r²SCAN or might become so, and the hybrid hasn't tested any other charge. The valence-band top is the perfect cell's highest level, moved by r²SCAN's step from its k-point to the true top, and the gap of 3.7 eV is HSE06's by our DFT code.", "The study in r²SCAN has these doubts. At a charge of −3, but for the move of the conduction-band bottom to HSE06's, electrons are bound hardly more deeply than in the perfect crystal, if at all, and may lie on the host. So that charge isn't counted. Whether a charge more negative than −1 is stable isn't known, since that turns on an energy that this method can't give. The hybrid ran only on its structures, so a level beside a charge of −3 isn't settled here either.", "As the Fermi level rises through the gap, the defect's charge seems to go from +1 to 0, then −1, then −2, then −3. (+1/0) lies 2.16 eV above the valence-band top and 1.52 eV below the conduction-band bottom. (0/−1) lies 2.61 eV above the valence-band top and 1.07 eV below the conduction-band bottom. (−1/−2) isn't settled, and came out 3.31 eV above the valence-band top and 0.36 eV below the conduction-band bottom. (−2/−3) isn't settled, and came out 3.31 eV above the valence-band top and 0.36 eV below the conduction-band bottom.", "Counting from the valence-band top, the study from r²SCAN's energies, in the same gap, has (+1/0) at 2.01 eV; (0/−1) at 2.50 eV; (−1/−3) at 3.14 eV. Not all of that study's levels are settled.", "At a charge of +1, its nearest Sc (at first 2.00 Å away) moves about 0.4 Å outwards, and its nearest In (at first 2.42 Å away) moves about 0.3 Å outwards. At a charge of 0, with one unpaired electron and 80% of the atoms' spin on two In and one Sc, its nearest Sc (at first 2.00 Å away) moves about 0.1 Å outwards, and its nearest In (at first 2.42 Å away) moves about 0.55 Å inwards. At a charge of −1, its nearest Sc (at first 2.00 Å away) moves about 0.05 Å inwards, and its nearest In (at first 2.42 Å away) moves about 0.55 Å inwards. At a charge of −2, with one unpaired electron and 65% of the atoms' spin on one Sc and two In, its nearest Sc (at first 2.00 Å away) moves about 0.2 Å inwards, and its nearest In (at first 2.42 Å away) moves about 0.65 Å inwards. At a charge of −3, one In atom nearby moves 1.1 Å towards the site, and then has 3 F at 2.40 to 2.92 Å, while 2 other In atoms move 0.6 to 0.9 Å towards the site.", "At a charge of −2 or −3 the defect has more electrons than its kind usually holds. The extra electrons may be trapped on the host's atoms beside it, and no run shows whether they would be lower if trapped far away.", "In the study in r²SCAN, the last electron at a charge of −1 is bound hardly more deeply, if at all, than one that traps itself in the perfect crystal, which gains 1.08 eV with its self-interaction avoided. So it may belong or pass to the host, and that charge may not be stable. HSE06 often makes so wide a gap too narrow, by a few tenths of an eV or, in the widest, by over 2 eV, so levels may lie further from one edge or both than is given, and one just inside the true gap may be missed."]}, "run_times": {"this_property": ["Our DFT code, r²SCAN single point (12 atoms, 48 k-points): 6 s on 4 vCPUs (AMD EPYC).", "Our DFT code, HSE06 single point with band energies (12 atoms, 48 k-points, bands at 2 k-points): 67 s on 16 vCPUs (AMD EPYC).", "Our DFT code, r²SCAN single point with band energies (12 atoms, 100 k-points, bands at 4 k-points): 9 s on 4 vCPUs (AMD EPYC).", "Our DFT code, r²SCAN DFPT Γ-point phonons, permittivity and Born charges with their ground state (12 atoms, 75 k-points, further k-points of its own for the field's response): 51 s on 16 vCPUs (AMD EPYC).", "pydefect, finite-size charge corrections, 20 runs: 2 to 4 s each on 4 vCPUs, summing to 57 s.", "Its runs, timed or not, include those on the perfect crystal, and the semilocal search for the defect's structures."]}}